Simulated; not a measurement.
{"formula": "AgInS2", "space_group": "Pna2_1", "property": "surface energy and band edges", "of": {"face": "(1 1 0)", "termination": "AgS, with AgS at 0.95 Å and InS at 1.42 Å beneath it as cut"}, "method": {"name": "r²SCAN on a slab, with HSE06 for the band edges that are marked so", "program": "dft", "known_error": "In our tests on ten faces, ionisation energies were on average 0.4 eV off in HSE06 and 0.8 in r²SCAN, and up to 1.1 and 1.7 too low (MgO), and seven faces' affinities 0.3 and 0.4 eV off on average, and up to 0.9 and 1.2; the surface energy is untested."}, "notes": ["The band edges are the crystal's own, and leave out the face's states in the gap.", "The cut breaks 8.2 Ag–S (2.57 Å) and 2.7 In–S (2.48 Å) bonds per nm², for the two new faces together.", "The slab is bare and stoichiometric. A learned potential (PET-OMat) chose its cut and starting positions, from which r²SCAN relaxed it, with its middle held. A reconstruction may have been missed.", "The remaining notes are on the crystal's structure and ground state.", "r²SCAN puts Cu's and Ag's filled d levels too high, so such a compound's gap is typically 0.6 to 1.1 eV too narrow, and can close."], "caution": "Some of these results are doubtful; see the notes after them.", "structure": {"cell": {"a": 7.049, "b": 8.299, "c": 6.743}, "sites": [["Ag", "4a", 0.0883, 0.1239, 0], ["In", "4a", 0.077, 0.6258, -0.0043], ["S", "4a", 0.0718, 0.6217, 0.3641], ["S", "4a", 0.0892, 0.1286, 0.3787]], "relaxed_in": "r²SCAN", "starting_structure": "a measured one from the Crystallography Open Database", "slab": {"atoms": 48, "thickness_A": 16.1, "surface_cell": {"a": 6.74, "b": 10.89, "gamma": 90.0}}}, "values": {"surface_energy_J_per_m2": 0.53, "ionisation_energy_eV": 6.36, "electron_affinity_eV": 5.39, "ionisation_energy_hse06_eV": 6.81, "electron_affinity_hse06_eV": 5.2, "gap_at_face_eV": 0.67, "filled_surface_states_above_valence_top_eV": 0.3, "tensile_surface_stress_averaged_over_directions_N_per_m": -0.4, "outer_atoms_move_out_from_slab_middle_A": {"S": 0.28, "Ag": -0.65}}, "ground_state": {"method": "r²SCAN", "program": "dft", "energy_above_hull_meV_per_atom": 0, "magnetic_order": "none"}, "notes_on_the_results": {"notes": ["Another cut of this face, which the learned potential puts about as low or lower, wasn't calculated to the end or failed a check."]}, "run_times": {"this_property": ["The learned potential PET-OMat, first guess at the structure, which DFT may not use (16 atoms): 8 s on 4 vCPUs (Intel Xeon).", "The learned potential PET-OMat, screening and relaxations of candidate slabs, 3 runs (at most 128 atoms): from 59 s (1 face) to 5.2 min (13 faces) on 16 vCPUs, summing to 7.7 min.", "r²SCAN relaxation in a fixed cell, 8 runs (cell with vacuum): from 68 s (32 atoms, 16 k-points, 3 steps) to 7.0 min (48 atoms, 12 k-points, 3 steps) on 16 vCPUs, summing to 31 min.", "r²SCAN single point, 14 runs: from 25 s (32 atoms, 20 k-points, cell with vacuum) to 15 min (48 atoms, 45 k-points, cell with vacuum) on 16 vCPUs, summing to 40 min.", "r²SCAN single point, 7 runs: from 44 s (32 atoms, 6 k-points, cell with vacuum) to 94 s (16 atoms, 100 k-points) on 4 vCPUs (Intel Xeon), summing to 7.9 min.", "r²SCAN single point (96 atoms, 27 k-points, cell with vacuum): 26 min on 32 vCPUs (AMD EPYC).", "r²SCAN single point with band energies, 4 runs (48 atoms, cell with vacuum): from 2.4 min (15 k-points, bands at 14 k-points) to 5.5 min (20 k-points, bands at 16 k-points) on 16 vCPUs (AMD EPYC), summing to 16 min.", "r²SCAN single point with band energies (16 atoms, 54 k-points, bands at 1 k-point): 22 s on 4 vCPUs (Intel Xeon).", "HSE06 single point, 5 runs: from 2.9 min (16 atoms, 54 k-points) to 31 min (32 atoms, 6 k-points, cell with vacuum) on 16 vCPUs, summing to 54 min.", "Together these used 54 vCPU-hours.", "These runs were for 6 cuts of its faces together."]}}